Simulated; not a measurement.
{"formula": "Rb2Co3AcF12", "space_group": "R-3", "property": "orbital make-up of the electronic states", "method": {"name": "r²SCAN+U (U = 2.3 eV on Co), with Löwdin's projections of the states", "program": "our DFT code", "known_error": "In our tests on eleven compounds of Cr to Ni, VASP's U, which acts on other orbitals than our DFT code's, gave the d states 1 to 9 points more of the valence edge, in one made the lowest empty state another band's, and moved the d states' centre up by up to 0.4 eV and the anion's p down by up to 0.6 in the five where those were compared, while another choice of orbitals often changes a share by 10 to 60% of itself."}, "notes": ["Our DFT code projects the states on free atoms' orbitals, made orthogonal by Löwdin's method, and our own script averages over energy, so counts and shares are approximate.", "A shell's centre is the mean energy of the middle 80% of its filled states, over all its element's atoms, and its marks are the means around their 10% and 90% points. Its count includes its share of the bonds, so a formally empty shell has one too.", "What a shell has below the lowest energy that is counted, as in the 2s bands of N, O and F, is left out, so its count can be short.", "Energies are from the Fermi level, and states are counted down to −12 eV, or −17 for Rb 4p. A shell may have gaps between its marks, so its centre is a mean and needn't be a level. Weight in a distant band can pull a mark far out, and the centre too.", "The U lowers the filled states of the shell that it acts on and raises the empty ones, so these figures depend on its size.", "Densities of states are of both spins, and are converged to about 5%, except beside narrow peaks and in dips. Those at the Fermi level are averaged over about 0.1 eV, so beside a steep edge they take in its tail.", "The empty d shell of Rb isn't projected on, though those of Ca, Sr and Ba are. So the other atoms' figures take in part of that weight, and can read up to about a fifth higher than they would beside one of those three.", "The rest of the states lies in shells that aren't named, such as most elements' outer s, or in no orbital, as between the atoms. Most metals' empty p shells aren't projected on, so their neighbours' counts and shares take in part of that weight.", "The d shell of Ac is wide enough to take in part of the neighbours' states, so its weight in the filled states and at the Fermi level can be too high.", "The f shell of Ac is empty in the free atom, so its count is mixed in from other states, and its weight in the filled states and at the Fermi level depends much on the projection.", "These states are calculated without spin–orbit coupling, which would split Rb 4p.", "The remaining notes are on the crystal's structure and ground state.", "r²SCAN+U can choose the wrong magnetic order, or give one to a crystal that really has none.", "With a U, an order of the d orbitals can distort a crystal far more than it really does."], "caution": "The crystal's structure or ground state is in some doubt; see the notes after the results.", "structure": {"cell": {"a": 7.578, "c": 16.781}, "sites": [["Rb", "6c", 0, 0, 0.3921], ["Co", "9d", 0.5, 0, 0.5], ["Ac", "3a", 0, 0, 0], ["F", "18f", 0.0317, 0.5122, 0.3845], ["F", "18f", 0.0879, 0.5456, 0.8088]], "relaxed_in": "r²SCAN+U (U = 2.3 eV on Co)", "starting_structure": "a calculated one from the Alexandria database"}, "values": {"filled_shells": {"Rb 4p": {"electrons_per_atom": 6.0, "centre_eV": -9.07, "lower_mark_eV": -9.3, "upper_mark_eV": -8.8}, "Co 3d": {"electrons_per_atom": 6.9, "centre_eV": -3.59, "lower_mark_eV": -6.4, "upper_mark_eV": -0.7}, "Ac 6d": {"electrons_per_atom": 0.8, "centre_eV": -4.36, "lower_mark_eV": -6.1, "upper_mark_eV": -3.0}, "Ac 5f": {"electrons_per_atom": 0.4, "centre_eV": -3.97, "lower_mark_eV": -6.2, "upper_mark_eV": -2.6}, "F 2p": {"electrons_per_atom": 5.7, "centre_eV": -3.78, "lower_mark_eV": -5.7, "upper_mark_eV": -2.3}}, "states_at_the_fermi_level_per_eV_per_atom": 0.29, "mean_states_per_eV_per_atom_in_ranges_from_the_fermi_level": {"−1.5 to 0 eV": 0.29, "−0.3 to 0 eV": 0.37, "0 to 0.3 eV": 0.19, "0 to 1.5 eV": 0.037}, "shares_at_the_fermi_level_percent": {"Co 3d": 84, "F 2p": 15, "the rest": 1}, "states_at_the_fermi_level_per_eV_per_atom_of_its_element": {"Co 3d": 1.49, "Ac 6d": 0.003, "Ac 5f": 0.002, "F 2p": 0.064}}, "ground_state": {"method": "r²SCAN+U", "program": "our DFT code", "energy_above_hull_meV_per_atom": 54, "magnetic_order": "ferromagnetic", "kind_of_order_is_decided_in_this_method": false}, "notes_on_the_results": {"notes": ["Within 1.5 eV of the Fermi level the density of states, per eV and atom and averaged over about 0.1 eV, is highest (1.23) at −1.05 eV. It stays above half of that from −1.18 to −0.93 eV. Within 1.5 eV of the Fermi level it is lowest (0.000) at the upper end of that range.", "The remaining notes are on the crystal's structure and ground state.", "The crystal's structure is within 0.1 Å of space group R-3m.", "The crystal's relaxation began in space group R-3m with 18 atoms in the primitive cell, and didn't keep that symmetry.", "The magnetic order is undecided, since the lowest states are too close to rank with confidence.", "The electrons with a U may settle in several states, and this is the lowest that a search found in this cell.", "The ground state's Fermi level lies about 0.2 eV above a gap of about 0.7 eV, with 2 electrons between them for every 18 atoms, and about 0.2 eV below a gap of about 2.6 eV, with 1 hole between them for every 18 atoms.", "The crystal comes out as a metal with its U, which suits insulators: a U favours moments, and an order of charges or orbitals that would open a gap can be missed."]}, "run_times": {"this_property": ["Our DFT code, r²SCAN+U single point with density of states (18 atoms, 6×6×6 k-mesh, 11×11×11 k-mesh for the density of states, spin-polarised): 2.1 min on 16 vCPUs (Intel Xeon)."]}}